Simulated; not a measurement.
{"formula": "Y2Ag3Zn", "space_group": "Fmmm", "property": "relaxed structure and formation energy", "method": {"name": "r²SCAN", "program": "dft", "known_error": "On alloys and other crystals with few anions or none in our tests, it missed measured formation enthalpies by 0.05 eV per atom and volumes by 1.5% on average. Its competing phases and elements may have used any of our builds. Put on one zero, their energies agreed within 0.13 meV per atom in nine of ten, but about one magnetic run in fifty ended in another state."}, "notes": ["A learned potential took the relaxation's first steps, and DFT finished it. No distortion of lower symmetry was looked for, except any that an order of spins or orbitals brings, so the crystal may be unstable against one.", "The hull is built from a list of measured and predicted phases of these elements, in the same method. Most of those were relaxed by a learned potential and then loosely by DFT, which in a few left the potential's cell as it was.", "In our tests the cohesive energies of 22 transition metals missed by 0.4 eV per atom on average, and a compound carries its elements' errors in proportion.", "The states at the Fermi level are averaged over about 0.1 eV.", "A label such as Y1 counts that element's sites, in the structure's order.", "The formation energy is relative to hcp Y (ferromagnetic in r²SCAN, unlike the real metal; the moments lower that metal by about 40 meV per Y atom), fcc Ag and hcp Zn.", "Our list of phases has no other structure of this formula, so none was compared."], "structure": {"cell": {"a": 6.883, "b": 9.296, "c": 16.083}, "sites": [["Y", "8f", 0.25, 0.25, 0.25], ["Y", "8g", 0.2479, 0, 0], ["Ag", "8i", 0, 0, 0.1702], ["Ag", "16m", 0, 0.2432, 0.4147], ["Zn", "8i", 0, 0, 0.3331]], "relaxed_in": "r²SCAN", "before_relaxation": {"source": "a guess, made by putting other elements into a known structure and scaling its cell", "space_group": "Fmmm", "cell": {"a": 7.251, "b": 9.121, "c": 15.745}, "sites": [["Y", "8f", 0.25, 0.25, 0.25], ["Y", "8g", 0.2442, 0, 0], ["Ag", "8i", 0, 0, 0.1721], ["Ag", "16m", 0, 0.239, 0.4136], ["Zn", "8i", 0, 0, 0.3332]]}}, "values": {"formation_energy_eV_per_atom": -0.301, "energy_above_hull_meV_per_atom": 49, "cohesive_energy_eV_per_atom": 3.35, "band_gap_eV": 0.0, "states_at_fermi_level_per_eV_per_atom": 0.71, "unenhanced_sommerfeld_coefficient_mJ_per_K2_per_mol_of_atoms": 1.67, "density_g_per_cm3": 7.32, "volume_Å3_per_atom": 21.44, "magnetic_order": "none", "dimensions_of_bonding": 3, "is_polar": false, "nearest_neighbours_Å": {"Ag–Zn": 2.61, "Y–Ag": 3.16}, "neighbours": {"Y1": "8 Ag at 3.16 Å, 4 Zn at 3.19 Å and 2 Y at 3.44 Å", "Y2": "10 Ag (4 at 3.16, 2 at 3.23 and 4 at 3.24 Å), 2 Zn at 3.20 Å and 2 Y at 3.41 and 3.47 Å", "Ag1": "1 Zn at 2.62 Å, 2 Ag at 2.75 Å and 6 Y (4 at 3.16 and 2 at 3.23 Å)", "Ag2": "1 Zn at 2.61 Å, 2 Ag at 2.74 and 2.75 Å and 6 Y (4 at 3.16 and 2 at 3.24 Å)", "Zn": "3 Ag (2 at 2.61 and 1 at 2.62 Å) and 6 Y (4 at 3.19 and 2 at 3.20 Å)"}, "lowest_mixture_of_other_formulas": [{"formula": "YAg2", "space_group": "I4/mmm", "share_of_atoms": 0.75, "formation_energy_eV_per_atom": -0.315, "structure_is_from": "the Materials Project"}, {"formula": "YZn2", "space_group": "Imma", "share_of_atoms": 0.25, "formation_energy_eV_per_atom": -0.453, "structure_is_by_analogy": true}], "energy_above_that_mixture_meV_per_atom": 49}, "notes_on_the_results": {"notes": ["No lower state came from starting with parallel or opposed spins."]}, "run_times": {"relaxation_and_ground_state": ["The learned potential PET-MAD, first guess at the structure, which DFT may not use (12 atoms): 11 s on 4 vCPUs (AMD EPYC).", "r²SCAN single point, 8 runs (12 atoms): from 24 s (144 k-points, light settings) to 54 s (324 k-points) on 4 vCPUs (Intel Xeon), summing to 5.5 min.", "r²SCAN single point, 4 runs (spin-polarised, light settings): from 15 s (24 atoms, 72 k-points) to 67 s (24 atoms, 96 k-points) on 16 vCPUs (Intel Xeon), summing to 2.7 min.", "r²SCAN relaxation, 2 runs (12 atoms): 8 s (189 k-points, 5 steps) and 11 s (324 k-points, 4 steps) on 16 vCPUs (AMD EPYC).", "r²SCAN single point with band energies (12 atoms, 189 k-points, bands at 147 k-points): 10 s on 16 vCPUs (AMD EPYC).", "Together these used 74 vCPU-minutes."]}}